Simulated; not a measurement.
{"fragment": "MoO2", "formula": "MoO2", "covered_by": "Si*, 20 in the cell, or 14.8 a nm²", "face": "Mo₃Si(110)", "about": "Part of a network of reactions for the thermal atomic layer deposition of Mo3Si on itself. The slab was cut from the crystal at rev-vdW-DF2's lattice (a = 4.891 Å), and is 6.7 Å thick, with its lowest 44% of atoms held and Si outermost. In rev-vdW-DF2 it had the lowest surface energy of 15 endings of 5 low-index faces that aren't polar, each in its smallest cell, at chemical potentials midway between those of the film's equilibria with its two neighbouring solids. In rev-vdW-DF2's tests of this slab with Cl, CO and an adatom, a finer k-mesh than the energies' moved an energy of adsorption by up to 0.008 eV (0.5%), a wider cell (where the site was the same) by 0.005 eV (0.3%), and more held layers by 0.05 eV (3.1%), where the percentages are of those energies' mean size.", "method": "Plane-wave PAW DFT in our DFT code. rev-vdW-DF2 made the structures and vibrations, from starts that learned potentials proposed, and r²SCAN+rVV10, optB88-vdW and RPBE are single points on those structures. optB88-vdW is close kin to rev-vdW-DF2, so their agreement shows little. RPBE has no dispersion, so it binds large fragments too weakly, to the slab and to each other. A star marks what is adsorbed. Energies are electronic, with no zero-point energy unless they say so. PET-MAD ran with D3 dispersion. The slab is Mo48Si24, with its lowest 32 atoms held, in a cell of 1.35 nm² by 25 Å, with a dipole correction. Its k-mesh is 2×2 shifted for structures and 3×3 shifted for energies, which are extrapolated from a Gaussian smearing of 0.2 eV. Each energy had a search for lower electronic states. rev-vdW-DF2's also tested for a magnet, and the other methods have spin only where it found one. In a bond or a structure the slab's atoms are marked (s) and the layer's (l), and z is from the slab's highest atom under the layer alone. Atoms count as bonded within 1.22 times the sum of their covalent radii plus 0.1 Å, and hollows of different stacking aren't told apart. Wavenumbers are with the slab held still, so by the reduced mass the stretch of a bond to one of its atoms is too low, by up to about half where that atom is much the lighter. The layer is held still too, so the stretch of a heavy atom's bond to one of its light atoms can be several times too low. The layer serves as the surface. Its atoms stay near their places in the lowest arrangement found in which all touch the slab, and none of the slab's moves by over about 1.8 Å. Each energy is taken against that layer alone. Whatever the equation names is added to the whole layer. Whether such a layer would form, or last at a process's temperature, isn't tested here.", "the_layer_alone_in_rev-vdW-DF2": {"copies_by_their_bonds": {"Si to 3 Mo and 2 Si": 8, "Si to 2 Mo and 1 Si": 4, "Si to 1 Mo and 1 Si": 4, "Si to 2 Mo and 2 Si": 2, "Si to 1 Mo": 2}, "contacts_of_bonding_length_between_copies": {"Si–Si": 27}}, "known_errors": ["Against 9 binding energies of H, O and small molecules on Ru, Rh and Ir, derived from measurements, the mean absolute error was 0.33 eV (29% of the mean size) in rev-vdW-DF2, 0.49 (43%) in r²SCAN+rVV10, 0.33 (29%) in optB88-vdW and 0.29 (25%) in RPBE. In rev-vdW-DF2, all of them were too strong. RPBE's error is mostly that of NH₃ and two alkanes, which it binds too weakly or not at all. In rev-vdW-DF2, 7 differences between them of over 0.2 eV (0.61 on average) were 25% off, and 100% had the right sign. So rev-vdW-DF2 missed our pass mark (0.2 eV and 25%, with differences under 50% off and 85% right in sign). Trends between faces are barely tested. No measured case had a halogen, a precursor or a large ligand, or was on Mo or a compound.", "In all 26 whole reactions that were checked against tabulated enthalpies (of metal halides, carbonyls and RuO₄), all four methods put the way from the gaseous precursor to the film too far uphill, by a mean 1.6 to 1.9 eV a molecule (47% to 57% of the mean size). Their spread doesn't show this error, and how it's shared among the steps is unknown.", "That check is of clean faces. Among spectators only two values were checked, water's binding among O on Ru and CO's barrier to burning among O on Rh (with 0.44 of a layer, against the measured 0.5), and the mean absolute error was 0.18 eV (20% of the mean size) in rev-vdW-DF2, 0.33 (37%) in r²SCAN+rVV10, 0.18 (21%) in optB88-vdW and 0.27 (30%) in RPBE. These are too few for a pass.", "A lower arrangement may exist. A fragment that is no step's reactant has seldom had such a start.", "Of 161 random states and tops on covered faces, a search twice as long from another seed found one lower by over 0.1 eV for 29 (18%), by 1.12 eV at most, and only a higher one for 25. It found one for 1 of the 2 that had none.", "In 14 random cases with no spin in the narrower cells, VASP's r²SCAN+rVV10 gave the saddles' heights over their two ends within 0.008 eV of this program's on average (1.0% of their mean size), and 0.04 eV at worst."], "search": "The learned potential PET-MAD relaxed 112 starts, and then 64 changes to the lowest. Another learned potential relaxed the lowest again, with more starts. DFT relaxed 5 of the proposed structures.", "reaction": "MoO2(g) → MoO2*", "its_energy_eV": {"covered": {"rev-vdW-DF2": -5.19, "r²SCAN+rVV10": -5.46, "optB88-vdW": -5.19, "RPBE": -3.93, "range": "1.53 eV, 31% of their mean size (0.27 eV without RPBE)", "signs": "agree"}, "clean": {"rev-vdW-DF2": -5.83, "r²SCAN+rVV10": -5.94, "optB88-vdW": -5.75, "RPBE": -4.67}}, "rise_from_the_clean_face_eV": {"rev-vdW-DF2": 0.64, "r²SCAN+rVV10": 0.47, "optB88-vdW": 0.56, "RPBE": 0.73, "range": "0.26 eV, 43% of their mean size (0.17 eV without RPBE)", "signs": "agree"}, "in_rev-vdW-DF2": {"bonded": "Mo to 1 Mo and 6 Si; O to 2 Si", "bonded_on_the_clean_face": "Mo to 3 Mo and 3 Si; O to 1 Si (×2)", "bonds_to_the_slab_Å": {"Mo1–Si(l)": [2.47, 2.56, 2.65, 2.81, 2.84], "Mo1–Si(s)": [2.69], "Mo1–Mo(s)": [3.24], "O2–Si(l)": [1.74, 1.78]}, "own_bonds_Å": {"Mo1–O2": 2.22, "Mo1–O3": 1.71}, "bader_charge_e": -1.18, "bader_charges_e": {"Mo1": 1.17, "O2": -1.57, "O3": -0.78}, "work_function_eV": {"the_layer_alone": 4.7, "with_it": 4.88}, "wavenumbers_cm-1": "91 119 137 205 215 362 451 531 906", "structure_Å": "Mo1 0.00 0.00 2.29; O2 -1.14 -1.87 2.61; O3 0.85 0.47 3.70; Mo(s) -1.57 -0.09 -0.54; Si(s) 0.76 -1.08 -0.04; Si(l) 1.86 0.91 0.78; Si(l) -2.49 -1.23 1.71; Si(l) -2.39 1.13 2.13; Si(l) -0.51 1.93 0.84; Si(l) 0.08 -2.73 1.65"}, "doubts": ["Some of these results are doubtful; see the notes after them."], "notes_on_the_results": {"doubts": ["MoO2* moves distant atoms of the slab or the layer by up to 0.67 Å, so its energy may include a change of the face itself.", "In MoO2* one Mo–O bond is 2.22 Å, against another's 1.71, so that ligand has nearly left."]}, "run_times": ["a search for a fragment's layers with the learned potential PET-MAD (104 atoms): 2,033 s on 16 vCPUs (AMD EPYC).", "anneals by molecular dynamics, and relaxations with a learned potential, and not DFT (92 atoms): 119 s on one shared H100.", "relaxations with a learned potential, and not DFT, 2 runs (92 to 95 atoms): 2 to 10 s each on one shared H100.", "rev-vdW-DF2 relaxation of a slab in our DFT code, 10 runs (92 to 95 atoms): 88 to 597 s each on 16 vCPUs (AMD EPYC, Intel Xeon).", "rev-vdW-DF2 single point on a slab in our DFT code, with a search for lower electronic states, 5 runs (92 to 95 atoms): 17 to 721 s each on 16 vCPUs (AMD EPYC, Intel Xeon).", "a search for a fragment's poses with the learned potential PET-MAD (95 atoms): 575 s on 16 vCPUs (AMD EPYC).", "r²SCAN+rVV10 single point on a slab in our DFT code, with a search for lower electronic states, 2 runs (92 to 95 atoms): 184 to 210 s each on 16 vCPUs (AMD EPYC, Intel Xeon).", "optB88-vdW single point on a slab in our DFT code, with a search for lower electronic states, 2 runs (92 to 95 atoms): 57 to 67 s each on 16 vCPUs (AMD EPYC).", "RPBE single point on a slab in our DFT code, with a search for lower electronic states, 2 runs (92 to 95 atoms): 107 to 129 s each on 16 vCPUs (Intel Xeon).", "rev-vdW-DF2 force constants of an adsorbate by finite differences in our DFT code (95 atoms): 382 s on 16 vCPUs (AMD EPYC)."]}